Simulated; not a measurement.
{"step": "Co(tmeda)Cl2* + Al(N(CH3)2)2* → Co(tmeda)Cl* + Al(N(CH3)2)2Cl*", "abbreviations": {"tmeda": "tetramethylethylenediamine, C6H16N2"}, "face": "CoAl(110)", "about": "Part of a network of reactions for the thermal atomic layer deposition of CoAl on itself. The slab was cut from the crystal at rev-vdW-DF2's lattice (a = 2.839 Å), and is 6.2 Å thick, with its lowest 50% of atoms held and Al and Co outermost. It's the face that NiAl and RhAl have lowest in rev-vdW-DF2, and its surface energy is 5% above that of CoAl's own lowest, (210), at the middle of the film's range of chemical potentials. In rev-vdW-DF2's tests of this slab with Cl, CO and an adatom, a finer k-mesh than the energies' moved an energy of adsorption by up to 0.02 eV (0.8%), a wider cell (where the site was the same) by 0.006 eV (0.3%), and more held layers by 0.04 eV (1.9%), where the percentages are of those energies' mean size. The clean slab has no moment in rev-vdW-DF2, but r²SCAN+rVV10 has a magnetic state that is 41 meV an atom lower, which isn't used.", "method": "Plane-wave PAW DFT in our DFT code. rev-vdW-DF2 made the structures and vibrations, from starts that learned potentials proposed, and r²SCAN+rVV10, optB88-vdW and RPBE are single points on those structures. optB88-vdW is close kin to rev-vdW-DF2, so their agreement shows little, and RPBE has no dispersion, so it binds large fragments too weakly. A star marks what is adsorbed. Each fragment is alone in its cell on a clean face, where a film that grows is crowded and rough. Energies are electronic, with no zero-point energy unless they say so. The slab is Al56Co56, with its lowest 56 atoms held, in a cell of 1.60 nm² by 25 Å, with a dipole correction. Its k-mesh is 2×2 shifted for structures and 2×2 shifted for energies, which are extrapolated from a Gaussian smearing of 0.2 eV. Each energy had a search for lower electronic states. rev-vdW-DF2's also tested for a magnet, and the other methods have spin only where it found one. Wavenumbers are with the slab held still, so by the reduced mass the stretch of a bond to one of its atoms is too low, by up to about half where that atom is much the lighter. Reactants and products are each at their lowest found, and apart, from runs that aren't among those timed here. For a metal complex that any cycle doses, a whole silane, H2, O2, O3 and N2O, that is only among the forms in which it lands from the gas. Atoms count as bonded within 1.22 times the sum of their covalent radii plus 0.1 Å, and hollows of different stacking aren't told apart.", "search": "The learned potential PET-MAD began 36 scans and 80 guesses with the bonds half made, and refined the lowest, which it also tried at 24 other places. Another learned potential climbed from 32 copies of the lowest tops. DFT tried 2 of the lowest paths, and a lower one may exist. Moves between sites and conformers are taken to be faster than the step. One calculator jumped between all these structures, which is the likely cause of any warning on its trajectory's energy.", "known_errors": ["Against 15 barriers of small molecules on Ru, Rh, Ir and NiAl, derived from measurements (three are those of functionals that match molecular beams, one of them RPBE), the mean absolute error was 0.41 eV (46% of the mean size) in rev-vdW-DF2, 0.50 (55%) in r²SCAN+rVV10, 0.35 (39%) in optB88-vdW and 0.16 (18%) in RPBE. On average rev-vdW-DF2 put the 7 from the gas 0.56 eV (77%) too low, the 5 splittings on the surface 0.29 eV (31%) too low and the 3 recombinations 0.28 eV (22%) too high. In rev-vdW-DF2, 29 differences between them of over 0.2 eV (0.87 on average) were 58% off, and 86% had the right sign. So rev-vdW-DF2 missed our pass mark (0.2 eV and 25%, with differences under 50% off and 85% right in sign). RPBE met it. Trends between faces are barely tested. No measured case had a halogen, a precursor or a large ligand, or was on Mo or a silicide.", "In all 26 whole reactions that were checked against tabulated enthalpies (of metal halides, carbonyls and RuO₄), all four methods put the way from the gaseous precursor to the film too far uphill, by a mean 1.6 to 1.9 eV a molecule (47% to 57% of the mean size). Their spread doesn't show this error, and how it's shared among the steps is unknown.", "A random 162 steps were searched again on PET-MAD alone, about three times as hard and from another seed. In rev-vdW-DF2 its top was over 0.1 eV lower (about 14% of a typical barrier) in 24, and that much higher in 11. Only 10 of the lower ones were converged saddles that lead to the products, and those were at most 0.5 eV lower.", "As a test of the program alone, VASP made r²SCAN+rVV10 single points on the same structures for 1099 steps of smaller fragments without spin. Its barriers differed from our DFT code's by a mean 0.004 eV (0.6% of their mean size), and by at most 0.03."], "outcome": "On the lowest proposed path DFT couldn't converge this step's saddle, so the barrier is only an estimate, which may be too high or too low. The top is no stationary point: DFT relaxed it with its reacting coordinates held where PET-MAD's path was highest, and with springs on any other bond within the adsorbate that was about to part. Its distances from the slab were held too, as a first relaxation slid away from that point or was otherwise unsound. ", "reaction_energy_eV": {"rev-vdW-DF2": -0.99, "optB88-vdW": -1.1, "RPBE": -0.94, "signs": "agree"}, "in_rev-vdW-DF2": {"apart": {"Co(tmeda)Cl2*": "Co to 1 Al and 1 Co; Cl to 2 Al and 1 Co; Cl to 1 Co", "Al(N(CH3)2)2*": "Al to 2 Al and 2 Co; N to 1 Al (×2)", "Al(N(CH3)2)2Cl*": "Al to 2 Al and 1 Co; N to 1 Al (×2)", "Co(tmeda)Cl*": "Co to 2 Al and 1 Co; Cl to 1 Co"}, "at_the_top": {"bonds_to_the_slab_Å": {"Co1–Al(s)": [2.4, 2.76], "Co1–Co(s)": [2.71], "Cl26–Co(s)": [2.24], "Cl26–Al(s)": [2.66], "Cl27–Al(s)": [2.75], "Al28–Co(s)": [2.31, 2.8], "Al28–Al(s)": [2.86, 3.03], "N33–Co(s)": [2.08]}, "own_bonds_Å": {"Co1–N6": 2.11, "C2–N6": 1.47, "N6–C7": 1.48, "N6–C11": 1.49, "C11–C14": 1.51, "Co1–N17": 2.23, "C14–N17": 1.49, "N17–C18": 1.48, "N17–C22": 1.48, "Co1–Cl26": 2.34, "Cl27–Al28": 2.45, "Al28–N33": 1.96, "C29–N33": 1.47, "N33–C34": 1.47, "Al28–N42": 1.82, "C38–N42": 1.44, "N42–C43": 1.45}, "bader_charge_e": -0.42, "bader_charges_e": {"Co1": 0.22, "C2": 0.26, "N6": -0.95, "C7": 0.28, "C11": 0.29, "C14": 0.3, "N17": -0.93, "C18": 0.28, "C22": 0.3, "Cl26": -0.62, "Cl27": -0.79, "Al28": 2.2, "C29": 0.29, "N33": -1.25, "C34": 0.3, "C38": 0.36, "N42": -1.38, "C43": 0.37}, "work_function_eV": {"clean": 5.01, "with_it": 3.59}, "d_band_centre_of_the_bonded_atoms_when_clean_eV": -0.72, "moment_of_the_cell_μB": 2.78, "largest_move_of_a_slab_atom_Å": 0.28, "wavenumbers_cm-1": "43i 34 45 53 64 69 72 80 87 90 106 111 115 125 134 147 157 161 174 189 195 210 216 217 223 225 230 236 244 251 261 284 298 299 312 324 331 343 354 370 372 398 414 432 447 460 469 478 530 590 612 759 778 912 920 939 968 974 985 1007 1019 1032 1049 1055 1074 1076 1077 1078 1111 1114 1117 1127 1140 1162 1167 1187 1206 1215 1219 1241 1261 1274 1341 1371 1376 1379 1382 1385 1395 1397 1405 1410 1412 1413 1414 1417 1420 1422 1423 1426 1431 1436 1439 1442 1443 1444 1451 1452 1461 1462 2801 2816 2838 2846 2848 2856 2858 2865 2873 2889 2897 2901 2911 2915 2923 2927 2944 2949 2971 2986 2989 2992 2997 3016 3041 3043 3056 3059", "structure_Å": "Co1 0.00 0.00 2.04; C2 2.41 1.96 2.84; H3 2.11 2.78 2.17; H4 3.12 1.29 2.31; H5 2.92 2.40 3.72; N6 1.22 1.21 3.26; C7 1.67 0.25 4.30; H8 2.51 -0.33 3.90; H9 0.88 -0.45 4.58; H10 2.01 0.80 5.21; C11 0.25 2.21 3.79; H12 -0.06 2.82 2.92; H13 0.75 2.87 4.52; C14 -0.93 1.53 4.45; H15 -0.60 1.05 5.38; H16 -1.68 2.29 4.74; N17 -1.54 0.49 3.58; C18 -2.72 1.03 2.88; H19 -2.41 1.87 2.25; H20 -3.49 1.35 3.60; H21 -3.15 0.25 2.22; C22 -2.02 -0.61 4.45; H23 -2.60 -1.32 3.86; H24 -2.66 -0.20 5.25; H25 -1.17 -1.14 4.90; Cl26 -1.15 -2.03 1.90; Cl27 2.02 -2.52 2.35; Al28 2.99 -4.74 1.97; C29 0.15 -5.29 2.77; H30 0.27 -5.17 3.86; H31 -0.11 -4.31 2.36; H32 -0.70 -5.98 2.60; N33 1.37 -5.83 2.16; C34 1.62 -7.12 2.83; H35 2.58 -7.54 2.51; H36 1.64 -6.99 3.93; H37 0.81 -7.83 2.59; C38 5.47 -4.94 3.47; H39 5.82 -4.12 4.13; H40 5.94 -5.88 3.84; H41 5.88 -4.73 2.47; N42 4.03 -5.02 3.44; C43 3.48 -5.14 4.77; H44 3.85 -4.34 5.44; H45 3.75 -6.11 5.26; H46 2.38 -5.07 4.76; Al(s) 1.34 1.34 0.03; Al(s) -1.04 -0.29 -0.11; Co(s) 1.35 -1.09 -0.04; Co(s) -0.94 -2.84 -0.18; Al(s) 1.39 -3.59 -0.10; Al(s) 3.73 -6.88 -0.04; Co(s) 3.70 -4.43 -0.21; Co(s) 1.36 -6.03 0.09"}}, "notes": ["Whatever has over nine atoms other than H is in a wider cell than the rest. Each energy is taken against its own cell's clean slab."], "doubts": ["Some of these results are doubtful; see the notes after them."], "notes_on_the_results": {"doubts": ["Co(tmeda)Cl2* has a moment, but r²SCAN+rVV10 would make the whole slab a magnet. So that method ran without spin, and its energy includes rev-vdW-DF2's change with spin, of -0.65 eV.", "Co(tmeda)Cl2* has a moment in RPBE that differs from rev-vdW-DF2's by over 2 μB, so that energy may include the slab's own magnetism.", "Co(tmeda)Cl* has a moment, but r²SCAN+rVV10 would make the whole slab a magnet. So that method ran without spin, and its energy includes rev-vdW-DF2's change with spin, of -0.22 eV.", "The top has a moment, but r²SCAN+rVV10 would make the whole slab a magnet. So that method ran without spin, and its energy includes rev-vdW-DF2's change with spin, of -0.26 eV."]}, "run_times": ["a search for a fragment's poses with the learned potential PET-MAD (139 atoms): 1,098 s on 16 vCPUs (AMD EPYC).", "a search for a step's saddles with the learned potential PET-MAD (158 atoms): 5,407 s on 16 vCPUs (Intel Xeon).", "rev-vdW-DF2 search for a saddle and its ends in our DFT code, with the learned potential PET-MAD choosing the steps, 2 runs (158 atoms): 13,143 to 31,221 s each on 16 vCPUs (AMD EPYC, Intel Xeon).", "rev-vdW-DF2 relaxation of a slab in our DFT code (112 atoms): 90 s on 16 vCPUs (AMD EPYC).", "rev-vdW-DF2 single point on a slab in our DFT code, with a search for lower electronic states, 4 runs (112 to 158 atoms): 39 to 1,144 s each on 16 vCPUs (AMD EPYC, Intel Xeon).", "r²SCAN+rVV10 single point on a slab in our DFT code, with a search for lower electronic states, 2 runs (112 to 158 atoms): 229 to 277 s each on 16 vCPUs (AMD EPYC).", "optB88-vdW single point on a slab in our DFT code, with a search for lower electronic states, 2 runs (112 to 158 atoms): 59 to 1,954 s each on 16 vCPUs (AMD EPYC, Intel Xeon).", "RPBE single point on a slab in our DFT code, with a search for lower electronic states, 2 runs (112 to 158 atoms): 37 to 1,994 s each on 16 vCPUs (AMD EPYC, Intel Xeon).", "searches for saddles and their ends with a learned potential, and not DFT (158 atoms): 50 s on one shared H100.", "rev-vdW-DF2 relaxation of a held top in our DFT code, with the learned potential PET-MAD choosing the steps, 2 runs (158 atoms): 336 to 465 s each on 16 vCPUs (AMD EPYC).", "rev-vdW-DF2 force constants of an adsorbate by finite differences in our DFT code, 8 runs (158 atoms): 1,526 to 4,085 s each on 16 vCPUs (AMD EPYC, Intel Xeon)."]}